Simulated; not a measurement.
{"formula": "MgB12C2", "space_group": "Imma", "property": "shifts of the vibrations at Γ with pressure", "method": {"name": "harmonic modes at Γ, from force constants by perturbation theory in r²SCAN, in cells with 2% less and more volume, with the shape and atoms relaxed", "program": "The DFT code, with our own scripts for the modes and their slopes", "known_error": "In our tests on 14 insulators without moments, half of 62 measured slopes, all under 10 cm⁻¹ per GPa, were met within 0.4, and nine in ten within 1.1."}, "notes": ["A Grüneisen parameter is −d ln ν/d ln V, and a slope is that times the frequency over the bulk modulus, both at zero pressure and 0 K.", "In our tests, two codes' Grüneisen parameters differed by up to 0.15 for lines above 170 cm⁻¹, and mostly by up to 0.4 for those from 90 to 150, and none under 90 was compared. For a line near 90 cm⁻¹ that pressure softens fast, they were −5.9 and −4.4.", "Polar modes are taken at their transverse frequencies.", "The remaining notes are on the crystal's structure and ground state.", "The gap in r²SCAN is typically 20 to 30% too narrow, by our tests."], "values": {"highest_mode_slope_cm-1_per_GPa": 6.1, "highest_mode_gruneisen_parameter": 1.15, "least_gruneisen_parameter_of_modes_from_50_cm-1": 0.2, "modes": [{"frequency_cm-1": 146, "symmetry": "B3u", "allowed_in": "infrared", "gruneisen_parameter": 3.4, "slope_cm-1_per_GPa": 2.1, "kinetic_energy_and_motion": "Mg 86%"}, {"frequency_cm-1": 200, "symmetry": "B2g", "allowed_in": "Raman", "gruneisen_parameter": 2.15, "slope_cm-1_per_GPa": 1.8, "kinetic_energy_and_motion": "Mg 98%"}, {"frequency_cm-1": 206, "symmetry": "B3g", "allowed_in": "Raman", "gruneisen_parameter": 2.58, "slope_cm-1_per_GPa": 2.3, "kinetic_energy_and_motion": "Mg 99%"}, {"frequency_cm-1": 241, "symmetry": "B2u", "allowed_in": "infrared", "gruneisen_parameter": 2.3, "slope_cm-1_per_GPa": 2.4, "kinetic_energy_and_motion": "Mg 85%"}, {"frequency_cm-1": 249, "symmetry": "Ag", "allowed_in": "Raman", "gruneisen_parameter": 1.61, "slope_cm-1_per_GPa": 1.7, "kinetic_energy_and_motion": "Mg 93%"}, {"frequency_cm-1": 266, "symmetry": "B1u", "allowed_in": "infrared", "gruneisen_parameter": 1.8, "slope_cm-1_per_GPa": 2.0, "kinetic_energy_and_motion": "Mg 84%"}, {"frequency_cm-1": 386, "symmetry": "Ag", "allowed_in": "Raman", "gruneisen_parameter": 0.79, "slope_cm-1_per_GPa": 1.3, "kinetic_energy_and_motion": "B 93%"}, {"frequency_cm-1": 397, "symmetry": "B2g", "allowed_in": "Raman", "gruneisen_parameter": 0.36, "slope_cm-1_per_GPa": 0.6, "kinetic_energy_and_motion": "B 98%"}, {"frequency_cm-1": 397, "symmetry": "B1g", "allowed_in": "Raman", "gruneisen_parameter": 0.4, "slope_cm-1_per_GPa": 0.7, "kinetic_energy_and_motion": "B 98%"}, {"frequency_cm-1": 434, "symmetry": "Au", "allowed_in": "neither Raman nor infrared", "gruneisen_parameter": 0.47, "slope_cm-1_per_GPa": 0.9, "kinetic_energy_and_motion": "B 88%"}, {"frequency_cm-1": 450, "symmetry": "B1g", "allowed_in": "Raman", "gruneisen_parameter": 0.2, "slope_cm-1_per_GPa": 0.4, "kinetic_energy_and_motion": "B 88%"}, {"frequency_cm-1": 451, "symmetry": "B3g", "allowed_in": "Raman", "gruneisen_parameter": 0.4, "slope_cm-1_per_GPa": 0.8, "kinetic_energy_and_motion": "B 70%, C 30%"}, {"frequency_cm-1": 459, "symmetry": "B1u", "allowed_in": "infrared", "gruneisen_parameter": 1.02, "slope_cm-1_per_GPa": 2.0, "kinetic_energy_and_motion": "B 84%, C 15%"}, {"frequency_cm-1": 519, "symmetry": "B3g", "allowed_in": "Raman", "gruneisen_parameter": 0.56, "slope_cm-1_per_GPa": 1.2, "kinetic_energy_and_motion": "C 50%, B 50%"}, {"frequency_cm-1": 524, "symmetry": "B2g", "allowed_in": "Raman", "gruneisen_parameter": 0.38, "slope_cm-1_per_GPa": 0.8, "kinetic_energy_and_motion": "B 74%, C 26%"}, {"frequency_cm-1": 524, "symmetry": "Ag", "allowed_in": "Raman", "gruneisen_parameter": 0.81, "slope_cm-1_per_GPa": 1.8, "kinetic_energy_and_motion": "C 54%, B 46%"}, {"frequency_cm-1": 538, "symmetry": "B3u", "allowed_in": "infrared", "gruneisen_parameter": 0.95, "slope_cm-1_per_GPa": 2.2, "kinetic_energy_and_motion": "B 99%"}, {"frequency_cm-1": 548, "symmetry": "B2g", "allowed_in": "Raman", "gruneisen_parameter": 0.47, "slope_cm-1_per_GPa": 1.1, "kinetic_energy_and_motion": "B 69%, C 31%"}, {"frequency_cm-1": 550, "symmetry": "B2u", "allowed_in": "infrared", "gruneisen_parameter": 0.75, "slope_cm-1_per_GPa": 1.8, "kinetic_energy_and_motion": "B 83%, C 16%"}, {"frequency_cm-1": 566, "symmetry": "B3g", "allowed_in": "Raman", "gruneisen_parameter": 0.8, "slope_cm-1_per_GPa": 1.9, "kinetic_energy_and_motion": "B 99%"}, {"frequency_cm-1": 587, "symmetry": "B2u", "allowed_in": "infrared", "gruneisen_parameter": 0.64, "slope_cm-1_per_GPa": 1.6, "kinetic_energy_and_motion": "B 79%, C 21%"}, {"frequency_cm-1": 589, "symmetry": "B1u", "allowed_in": "infrared", "gruneisen_parameter": 1.17, "slope_cm-1_per_GPa": 3.0, "kinetic_energy_and_motion": "B 93%"}, {"frequency_cm-1": 591, "symmetry": "B1g", "allowed_in": "Raman", "gruneisen_parameter": 0.88, "slope_cm-1_per_GPa": 2.2, "kinetic_energy_and_motion": "B 97%"}, {"frequency_cm-1": 608, "symmetry": "Au", "allowed_in": "neither Raman nor infrared", "gruneisen_parameter": 0.75, "slope_cm-1_per_GPa": 1.9, "kinetic_energy_and_motion": "B 97%"}, {"frequency_cm-1": 617, "symmetry": "B3u", "allowed_in": "infrared", "gruneisen_parameter": 0.9, "slope_cm-1_per_GPa": 2.4, "kinetic_energy_and_motion": "B 78%, C 22%"}, {"frequency_cm-1": 622, "symmetry": "B1u", "allowed_in": "infrared", "gruneisen_parameter": 1.52, "slope_cm-1_per_GPa": 4.0, "kinetic_energy_and_motion": "B 78%, C 22%"}, {"frequency_cm-1": 624, "symmetry": "Au", "allowed_in": "neither Raman nor infrared", "gruneisen_parameter": 0.83, "slope_cm-1_per_GPa": 2.2, "kinetic_energy_and_motion": "B 100%"}, {"frequency_cm-1": 626, "symmetry": "B2u", "allowed_in": "infrared", "gruneisen_parameter": 0.87, "slope_cm-1_per_GPa": 2.3, "kinetic_energy_and_motion": "B 81%, C 18%"}, {"frequency_cm-1": 630, "symmetry": "B3g", "allowed_in": "Raman", "gruneisen_parameter": 0.64, "slope_cm-1_per_GPa": 1.7, "kinetic_energy_and_motion": "B 95%"}, {"frequency_cm-1": 642, "symmetry": "Au", "allowed_in": "neither Raman nor infrared", "gruneisen_parameter": 0.81, "slope_cm-1_per_GPa": 2.2, "kinetic_energy_and_motion": "B 99%"}, {"frequency_cm-1": 647, "symmetry": "B1g", "allowed_in": "Raman", "gruneisen_parameter": 0.72, "slope_cm-1_per_GPa": 2.0, "kinetic_energy_and_motion": "B 92%"}, {"frequency_cm-1": 657, "symmetry": "Ag", "allowed_in": "Raman", "gruneisen_parameter": 2.15, "slope_cm-1_per_GPa": 6.0, "kinetic_energy_and_motion": "B 51%, C 48%"}, {"frequency_cm-1": 679, "symmetry": "B3u", "allowed_in": "infrared", "gruneisen_parameter": 0.76, "slope_cm-1_per_GPa": 2.2, "kinetic_energy_and_motion": "B 100%"}, {"frequency_cm-1": 700, "symmetry": "B2u", "allowed_in": "infrared", "gruneisen_parameter": 0.7, "slope_cm-1_per_GPa": 2.1, "kinetic_energy_and_motion": "B 74%, C 25%"}, {"frequency_cm-1": 701, "symmetry": "B3u", "allowed_in": "infrared", "gruneisen_parameter": 0.62, "slope_cm-1_per_GPa": 1.9, "kinetic_energy_and_motion": "B 80%, C 19%"}, {"frequency_cm-1": 703, "symmetry": "B3g", "allowed_in": "Raman", "gruneisen_parameter": 0.95, "slope_cm-1_per_GPa": 2.8, "kinetic_energy_and_motion": "B 89%"}, {"frequency_cm-1": 714, "symmetry": "B1u", "allowed_in": "infrared", "gruneisen_parameter": 1.05, "slope_cm-1_per_GPa": 3.2, "kinetic_energy_and_motion": "C 51%, B 48%"}, {"frequency_cm-1": 726, "symmetry": "B2u", "allowed_in": "infrared", "gruneisen_parameter": 0.61, "slope_cm-1_per_GPa": 1.9, "kinetic_energy_and_motion": "B 66%, C 34%"}, {"frequency_cm-1": 728, "symmetry": "B2g", "allowed_in": "Raman", "gruneisen_parameter": 0.81, "slope_cm-1_per_GPa": 2.5, "kinetic_energy_and_motion": "B 99%"}, {"frequency_cm-1": 729, "symmetry": "Ag", "allowed_in": "Raman", "gruneisen_parameter": 1.04, "slope_cm-1_per_GPa": 3.2, "kinetic_energy_and_motion": "B 92%"}, {"frequency_cm-1": 733, "symmetry": "B3g", "allowed_in": "Raman", "gruneisen_parameter": 1.05, "slope_cm-1_per_GPa": 3.3, "kinetic_energy_and_motion": "B 89%; stretches B–B"}, {"frequency_cm-1": 757, "symmetry": "B1u", "allowed_in": "infrared", "gruneisen_parameter": 1.4, "slope_cm-1_per_GPa": 4.5, "kinetic_energy_and_motion": "B 61%, C 39%"}, {"frequency_cm-1": 759, "symmetry": "Ag", "allowed_in": "Raman", "gruneisen_parameter": 0.94, "slope_cm-1_per_GPa": 3.0, "kinetic_energy_and_motion": "B 92%"}, {"frequency_cm-1": 772, "symmetry": "B1g", "allowed_in": "Raman", "gruneisen_parameter": 0.78, "slope_cm-1_per_GPa": 2.6, "kinetic_energy_and_motion": "B 100%"}, {"frequency_cm-1": 775, "symmetry": "Ag", "allowed_in": "Raman", "gruneisen_parameter": 1.46, "slope_cm-1_per_GPa": 4.8, "kinetic_energy_and_motion": "B 76%, C 24%"}, {"frequency_cm-1": 782, "symmetry": "B2g", "allowed_in": "Raman", "gruneisen_parameter": 0.84, "slope_cm-1_per_GPa": 2.8, "kinetic_energy_and_motion": "B 100%"}, {"frequency_cm-1": 787, "symmetry": "B2g", "allowed_in": "Raman", "gruneisen_parameter": 1.26, "slope_cm-1_per_GPa": 4.2, "kinetic_energy_and_motion": "B 85%, C 15%"}, {"frequency_cm-1": 788, "symmetry": "B2u", "allowed_in": "infrared", "gruneisen_parameter": 1.01, "slope_cm-1_per_GPa": 3.4, "kinetic_energy_and_motion": "B 100%; stretches B–B"}, {"frequency_cm-1": 788, "symmetry": "B3u", "allowed_in": "infrared", "gruneisen_parameter": 1.08, "slope_cm-1_per_GPa": 3.6, "kinetic_energy_and_motion": "B 99%; stretches B–B"}, {"frequency_cm-1": 794, "symmetry": "B3g", "allowed_in": "Raman", "gruneisen_parameter": 0.72, "slope_cm-1_per_GPa": 2.4, "kinetic_energy_and_motion": "B 81%, C 19%"}, {"frequency_cm-1": 794, "symmetry": "B1u", "allowed_in": "infrared", "gruneisen_parameter": 1.08, "slope_cm-1_per_GPa": 3.7, "kinetic_energy_and_motion": "B 88%; stretches B–B"}, {"frequency_cm-1": 801, "symmetry": "Ag", "allowed_in": "Raman", "gruneisen_parameter": 0.93, "slope_cm-1_per_GPa": 3.2, "kinetic_energy_and_motion": "B 90%; stretches B–B"}, {"frequency_cm-1": 806, "symmetry": "B1g", "allowed_in": "Raman", "gruneisen_parameter": 0.74, "slope_cm-1_per_GPa": 2.5, "kinetic_energy_and_motion": "B 96%"}, {"frequency_cm-1": 809, "symmetry": "Au", "allowed_in": "neither Raman nor infrared", "gruneisen_parameter": 1.1, "slope_cm-1_per_GPa": 3.8, "kinetic_energy_and_motion": "B 89%; stretches B–B"}, {"frequency_cm-1": 818, "symmetry": "Ag", "allowed_in": "Raman", "gruneisen_parameter": 0.95, "slope_cm-1_per_GPa": 3.3, "kinetic_energy_and_motion": "B 91%; stretches B–B"}, {"frequency_cm-1": 822, "symmetry": "Au", "allowed_in": "neither Raman nor infrared", "gruneisen_parameter": 0.74, "slope_cm-1_per_GPa": 2.6, "kinetic_energy_and_motion": "B 70%, C 30%"}, {"frequency_cm-1": 825, "symmetry": "B3g", "allowed_in": "Raman", "gruneisen_parameter": 0.78, "slope_cm-1_per_GPa": 2.8, "kinetic_energy_and_motion": "B 94%"}, {"frequency_cm-1": 834, "symmetry": "B3u", "allowed_in": "infrared", "gruneisen_parameter": 0.76, "slope_cm-1_per_GPa": 2.7, "kinetic_energy_and_motion": "B 78%, C 22%"}, {"frequency_cm-1": 843, "symmetry": "B2u", "allowed_in": "infrared", "gruneisen_parameter": 1.02, "slope_cm-1_per_GPa": 3.7, "kinetic_energy_and_motion": "B 99%; stretches B–B"}, {"frequency_cm-1": 845, "symmetry": "B1u", "allowed_in": "infrared", "gruneisen_parameter": 1.21, "slope_cm-1_per_GPa": 4.4, "kinetic_energy_and_motion": "B 99%; stretches B–B"}, {"frequency_cm-1": 857, "symmetry": "B2g", "allowed_in": "Raman", "gruneisen_parameter": 1.02, "slope_cm-1_per_GPa": 3.8, "kinetic_energy_and_motion": "B 97%; stretches B–B"}, {"frequency_cm-1": 862, "symmetry": "B3u", "allowed_in": "infrared", "gruneisen_parameter": 1.11, "slope_cm-1_per_GPa": 4.1, "kinetic_energy_and_motion": "B 100%; stretches B–B"}, {"frequency_cm-1": 871, "symmetry": "B1g", "allowed_in": "Raman", "gruneisen_parameter": 0.75, "slope_cm-1_per_GPa": 2.8, "kinetic_energy_and_motion": "B 78%, C 22%; stretches B–B"}, {"frequency_cm-1": 878, "symmetry": "Au", "allowed_in": "neither Raman nor infrared", "gruneisen_parameter": 0.9, "slope_cm-1_per_GPa": 3.4, "kinetic_energy_and_motion": "B 95%; stretches B–B"}, {"frequency_cm-1": 892, "symmetry": "B3g", "allowed_in": "Raman", "gruneisen_parameter": 0.85, "slope_cm-1_per_GPa": 3.2, "kinetic_energy_and_motion": "B 91%; stretches B–B"}, {"frequency_cm-1": 894, "symmetry": "B2u", "allowed_in": "infrared", "gruneisen_parameter": 0.77, "slope_cm-1_per_GPa": 2.9, "kinetic_energy_and_motion": "B 84%, C 16%; stretches B–B"}, {"frequency_cm-1": 904, "symmetry": "B1u", "allowed_in": "infrared", "gruneisen_parameter": 0.77, "slope_cm-1_per_GPa": 3.0, "kinetic_energy_and_motion": "B 86%; stretches B–B"}, {"frequency_cm-1": 913, "symmetry": "B1g", "allowed_in": "Raman", "gruneisen_parameter": 0.94, "slope_cm-1_per_GPa": 3.7, "kinetic_energy_and_motion": "B 88%; stretches B–B"}, {"frequency_cm-1": 929, "symmetry": "B3g", "allowed_in": "Raman", "gruneisen_parameter": 1.03, "slope_cm-1_per_GPa": 4.1, "kinetic_energy_and_motion": "B 89%; stretches B–B"}, {"frequency_cm-1": 948, "symmetry": "Ag", "allowed_in": "Raman", "gruneisen_parameter": 1.21, "slope_cm-1_per_GPa": 4.9, "kinetic_energy_and_motion": "B 80%, C 20%"}, {"frequency_cm-1": 964, "symmetry": "B2u", "allowed_in": "infrared", "gruneisen_parameter": 1.12, "slope_cm-1_per_GPa": 4.6, "kinetic_energy_and_motion": "B 71%, C 29%; stretches B–C"}, {"frequency_cm-1": 970, "symmetry": "B3u", "allowed_in": "infrared", "gruneisen_parameter": 1.33, "slope_cm-1_per_GPa": 5.5, "kinetic_energy_and_motion": "B 81%, C 19%; stretches B–B and B–C"}, {"frequency_cm-1": 976, "symmetry": "B3g", "allowed_in": "Raman", "gruneisen_parameter": 1.2, "slope_cm-1_per_GPa": 5.0, "kinetic_energy_and_motion": "B 82%, C 18%; stretches B–B and B–C"}, {"frequency_cm-1": 978, "symmetry": "B1u", "allowed_in": "infrared", "gruneisen_parameter": 1.11, "slope_cm-1_per_GPa": 4.7, "kinetic_energy_and_motion": "B 93%; stretches B–B and B–C"}, {"frequency_cm-1": 992, "symmetry": "B2g", "allowed_in": "Raman", "gruneisen_parameter": 1.13, "slope_cm-1_per_GPa": 4.8, "kinetic_energy_and_motion": "B 77%, C 23%; stretches B–B and B–C"}, {"frequency_cm-1": 998, "symmetry": "B1u", "allowed_in": "infrared", "gruneisen_parameter": 1.16, "slope_cm-1_per_GPa": 4.9, "kinetic_energy_and_motion": "B 82%, C 18%; stretches B–C and B–B"}, {"frequency_cm-1": 1016, "symmetry": "B3g", "allowed_in": "Raman", "gruneisen_parameter": 1.07, "slope_cm-1_per_GPa": 4.7, "kinetic_energy_and_motion": "B 71%, C 29%"}, {"frequency_cm-1": 1021, "symmetry": "Au", "allowed_in": "neither Raman nor infrared", "gruneisen_parameter": 1.13, "slope_cm-1_per_GPa": 4.9, "kinetic_energy_and_motion": "B 65%, C 35%; stretches B–C and B–B"}, {"frequency_cm-1": 1024, "symmetry": "Ag", "allowed_in": "Raman", "gruneisen_parameter": 1.24, "slope_cm-1_per_GPa": 5.4, "kinetic_energy_and_motion": "B 85%, C 15%; stretches B–B"}, {"frequency_cm-1": 1032, "symmetry": "B1g", "allowed_in": "Raman", "gruneisen_parameter": 1.12, "slope_cm-1_per_GPa": 4.9, "kinetic_energy_and_motion": "B 63%, C 37%; stretches B–C and B–B"}, {"frequency_cm-1": 1036, "symmetry": "B2u", "allowed_in": "infrared", "gruneisen_parameter": 1.16, "slope_cm-1_per_GPa": 5.2, "kinetic_energy_and_motion": "B 88%; stretches B–B"}, {"frequency_cm-1": 1057, "symmetry": "Ag", "allowed_in": "Raman", "gruneisen_parameter": 1.27, "slope_cm-1_per_GPa": 5.7, "kinetic_energy_and_motion": "B 98%; stretches B–B"}, {"frequency_cm-1": 1059, "symmetry": "B2g", "allowed_in": "Raman", "gruneisen_parameter": 1.28, "slope_cm-1_per_GPa": 5.8, "kinetic_energy_and_motion": "B 100%; stretches B–B"}, {"frequency_cm-1": 1074, "symmetry": "Au", "allowed_in": "neither Raman nor infrared", "gruneisen_parameter": 1.25, "slope_cm-1_per_GPa": 5.8, "kinetic_energy_and_motion": "B 98%; stretches B–B"}, {"frequency_cm-1": 1077, "symmetry": "B2u", "allowed_in": "infrared", "gruneisen_parameter": 1.18, "slope_cm-1_per_GPa": 5.4, "kinetic_energy_and_motion": "B 90%; stretches B–B"}, {"frequency_cm-1": 1238, "symmetry": "Ag", "allowed_in": "Raman", "gruneisen_parameter": 1.19, "slope_cm-1_per_GPa": 6.3, "kinetic_energy_and_motion": "B 100%; stretches B–B"}, {"frequency_cm-1": 1241, "symmetry": "B1u", "allowed_in": "infrared", "gruneisen_parameter": 1.15, "slope_cm-1_per_GPa": 6.1, "kinetic_energy_and_motion": "B 100%; stretches B–B"}], "bulk_modulus_GPa": 234, "percent_change_of_axes_for_1_percent_of_volume": {"a": 0.34, "b": 0.36, "c": 0.3}}, "structure": {"cell": {"a": 5.603, "b": 9.802, "c": 7.916}, "sites": [["Mg", "4e", 0, 0.25, 0.1379], ["B", "8h", 0, 0.0936, 0.6814], ["B", "8h", 0, 0.1671, 0.4794], ["B", "16j", 0.1615, 0.0641, 0.3396], ["B", "16j", 0.2396, 0.085, 0.948], ["C", "8h", 0, 0.1619, 0.871]], "relaxed_in": "r²SCAN", "starting_structure": "a calculated one from the Materials Project"}, "ground_state": {"method": "r²SCAN", "program": "dft", "energy_above_hull_meV_per_atom": 0, "magnetic_order": "none"}, "notes_on_the_results": {"notes": ["A separate calculation of its harmonic spectrum, by frozen waves, found no imaginary mode at its own wavevectors."]}, "run_times": {"this_property": ["r²SCAN relaxation in a fixed cell, 6 runs (30 atoms, 192 k-points): from 9 s (2 steps) to 14 s (5 steps) on 16 vCPUs, summing to 72 s.", "r²SCAN DFPT Γ-point phonons with their ground state, 3 runs (30 atoms, 75 k-points): 28 to 52 s each on 16 vCPUs, summing to 1.8 min.", "Together these used 49 vCPU-minutes."]}}